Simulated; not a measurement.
{"formula": "Fe2SiO4", "space_group": "Pmc2_1", "property": "the elastic constants, and the bulk, shear and Young's moduli", "method": {"name": "small strains, starting from the crystal as relaxed in BLYP", "program": "our DFT code", "run_in": "BLYP", "as_run": ["Our DFT code strained the relaxed crystal, in BLYP."], "in_general": "The cell is strained slightly along each independent direction, its atoms are relaxed, and the elastic constants are read from the stresses, in the ground state's own method and magnetic order. The moduli are Hill's means for a dense polycrystal at 0 K. They say how a perfect crystal gives at first, and nothing of when it yields or breaks. Our DFT code, VASP or ABINIT gives the forces and stresses, and our own scripts fit the constants to them. Outside our DFT code they also relax the atoms, and they correct VASP's stress for its cutoff.", "caveats": ["The ground state's runs didn't search the filling of the open d or f shell, so a state of lower energy, perhaps with a gap, may have been missed."]}, "notes": ["Our DFT code strained the relaxed crystal, in BLYP."], "caution": "Some of these results are doubtful; see the notes after them.", "values": {"bulk_modulus_in_GPa": null, "shear_modulus_in_GPa": null, "Young's_modulus_in_GPa": null}, "structure": {"cell": {"a": 6.068, "b": 4.941, "c": 10.661}, "sites": [["Fe", "2a", 0, 0.221, 0], ["Fe", "2b", 0.5, 0.2749, 0.4366], ["Fe", "4c", 0.2224, 0.2383, 0.7126], ["Si", "2a", 0, 0.3277, 0.3189], ["Si", "2b", 0.5, 0.1818, 0.1246], ["O", "2a", 0, 0.0021, 0.8215], ["O", "2a", 0, 0.4406, 0.1713], ["O", "2b", 0.5, 0.0445, 0.2677], ["O", "2b", 0.5, 0.4866, 0.6231], ["O", "4c", 0.217, 0.4744, 0.3833], ["O", "4c", 0.2853, 0.0313, 0.056]], "relaxed_in": "BLYP", "starting_structure": "a measured one from the Crystallography Open Database"}, "notes_on_the_results": {"notes": ["Stiffness: a strain of about 2% moves atoms by up to 0.32 Å, too far for the stresses to be taken as linear in it, so there are no reliable elastic constants. The crystal is very soft along that motion, or unstable. Atoms of the site O5 move furthest, one of them roughly along [201], under the strain ε₃ = +2%, ε₆ = −3% (x along a and y in the plane of a and b).", "A linear fit to the stresses all the same gives, in GPa, C₁₁ = 175, C₁₂ = 88.2, C₁₃ = 61.5, C₂₂ = 220, C₂₃ = 78.8, C₃₃ = 102, C₄₄ = 37.7, C₅₅ = −1.5, C₆₆ = 28.9 (atoms relaxed under strains of about 2%, x along a and y in the plane of a and b). By those the crystal would be mechanically unstable. These numbers may be far off, and don't count as results."]}, "run_times": {"this_calculation": ["Our DFT code, BLYP relaxation in a fixed cell for the elastic constants, 7 runs (28 atoms, 720 k-points, spin-polarised): from 11 min (5 steps) to 55 min (10 steps) on 16 vCPUs, summing to 4.4 h."]}}